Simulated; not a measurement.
{"formula": "Nb6V2W", "space_group": "P-1", "property": "electric field gradients and quadrupole couplings", "method": {"name": "r²SCAN", "program": "dft", "known_error": "In our tests on 74 crystals, none a known magnet or with a U, 83 quadrupole couplings lay typically 10% from the measured ones, but small ones can be far off, and in four salts with nearly degenerate d orbitals Fe's Mössbauer splittings were mostly 1.6 to 3 times too large."}, "notes": ["The gradients are for atoms at rest. Vzz is the tensor's principal value of largest size. A coupling is the size of eQVzz/h, for the isotope's tabulated quadrupole moment Q (Stone, IAEA, INDC(NDS)-0833, 2021). A site's number counts its element's sites in the structure's order.", "Spin–orbit coupling is left out, which can move the gradients at and beside W. In our tests it moved some heavy elements' by next to nothing, and Bi's in Bi₂Se₃ by over half.", "We haven't compared a gradient at W with measurement, so the known error doesn't cover it.", "The gradients are those of the magnetic state, whose order, uneven filling of the orbitals or slight distortion can give a site a gradient or an asymmetry that the structure's symmetry forbids. Where it makes a site's atoms differ, the largest is given. An NQR line leaves out the hyperfine field of that order, which would split it.", "The remaining notes are on the crystal's structure and ground state.", "r²SCAN can give a metal moments that are too large, or that the real one lacks, and can choose the wrong order."], "caution": "Some of these results are doubtful; see the notes after them.", "values": {"sites": {"Nb1": {"Vzz_1e21_V_per_m2": -2.49, "asymmetry": 0.88, "Vzz_axis": "at 44° to its shortest bond (to W)", "isotope": "93Nb", "quadrupole_coupling_size_MHz": 19.3, "highest_NQR_line_MHz": 3.0}, "Nb2": {"Vzz_1e21_V_per_m2": -1.31, "asymmetry": 0.65, "Vzz_axis": "at 83° to its shortest bond (to Nb)", "isotope": "93Nb", "quadrupole_coupling_size_MHz": 10.1, "highest_NQR_line_MHz": 1.63}, "Nb3": {"Vzz_1e21_V_per_m2": -2.44, "asymmetry": 0.8, "Vzz_axis": "along its bonds to V and W", "isotope": "93Nb", "quadrupole_coupling_size_MHz": 18.8, "highest_NQR_line_MHz": 2.97}, "V": {"Vzz_1e21_V_per_m2": 0.93, "asymmetry": 0.79, "isotope": "51V", "quadrupole_coupling_size_MHz": 1.17, "highest_NQR_line_MHz": 0.235}, "W": {"Vzz_1e21_V_per_m2": -6.74, "asymmetry": 0.84}}}, "structure": {"cell": {"a": 2.787, "b": 7.014, "c": 7.979, "alpha": 100.33, "beta": 90.42, "gamma": 97.03}, "sites": [["Nb", "2i", 0.2215, 0.6686, 0.112], ["Nb", "2i", 0.3379, 1.0011, 0.6652], ["Nb", "2i", 0.4393, 0.3366, 0.2318], ["V", "2i", 0.1198, 0.3352, 0.5527], ["W", "1a", 0, 0, 0]], "relaxed_in": "r²SCAN", "starting_structure": "a calculated one from the Alexandria database"}, "ground_state": {"method": "r²SCAN", "program": "dft", "energy_above_hull_meV_per_atom": 65, "magnetic_order": "antiferromagnetic"}, "notes_on_the_results": {"notes": ["At Nb2, a coarser mesh of k-points changes the gradient by 7%.", "By Löwdin's projections, Nb1's d orbitals hold 4.41 electrons, and dxy + dx²−y² − (dxz + dyz)/2 − dz² is +0.05, with z along the axis of Vzz; Nb2's d orbitals hold 4.43 electrons, and dxy + dx²−y² − (dxz + dyz)/2 − dz² is +0.02, with z along the axis of Vzz; Nb3's d orbitals hold 4.44 electrons, and dxy + dx²−y² − (dxz + dyz)/2 − dz² is +0.05, with z along the axis of Vzz. These counts move charge from anions to cations, so they compare only between sites with like neighbours, and to about 0.03 electron. A positive imbalance makes Vzz more positive, but uneven p orbitals, which aren't counted, often outweigh it.", "At V and W, a coarser mesh of k-points may change the gradient by up to a quarter, or by 0.04 × 10²¹ V/m² where it is small.", "Where the asymmetry is near 1, Vzz's sign and axis say little."]}, "run_times": {"this_property": ["r²SCAN single point with electric field gradients, 2 runs (18 atoms, spin-polarised): 78 s (300 k-points) and 3.4 min (672 k-points) on 16 vCPUs (AMD EPYC).", "r²SCAN single point (18 atoms, 300 k-points, spin-polarised): 91 s on 16 vCPUs (AMD EPYC).", "Together these used 99 vCPU-minutes."]}}